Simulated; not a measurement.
{"formula": "Fr2LiAlBi2", "space_group": "Ibam", "property": "electric field gradients and quadrupole couplings", "method": {"name": "r²SCAN+rVV10", "program": "dft", "known_error": "In our tests on 74 crystals, 83 quadrupole couplings of various elements lay typically 10% from the measured ones, and within 25% four times in five, though small ones can be far off."}, "notes": ["The gradients are for atoms at rest. Vzz is the tensor's principal value of largest size. A coupling is the size of eQVzz/h, for the isotope's tabulated quadrupole moment Q (Stone, IAEA, INDC(NDS)-0833, 2021, and for Bi arXiv:2503.19488). The gradients are calculated with harder PAW data than usual, which can change the gradients at elements other than Bi by about a tenth.", "Spin–orbit coupling is left out, which can move the gradients at and beside Bi. In our tests it moved some heavy elements' by next to nothing, and Bi's in Bi₂Se₃ by over half.", "The remaining notes are on the crystal's structure and ground state.", "Nearly all the compounds of Fr from which the hull is built are copies of like elements' compounds, so a missing competing phase is likelier than usual.", "The ground state's two gaps alone don't show whether spin–orbit coupling has inverted the bands.", "Without spin–orbit coupling, the gap in r²SCAN+rVV10 of a compound of Pb, Bi or Po can be far wider than the real one, as it is in PbTe and Bi₂Te₃.", "With spin–orbit coupling a gap in r²SCAN+rVV10 is usually too narrow, unless the bands are inverted, so it needn't be nearer the real one than the gap without."], "structure": {"cell": {"a": 7.115, "b": 17.769, "c": 7.059}, "sites": [["Fr", "8j", 0.2308, 0.1739, 0], ["Li", "4a", 0, 0, 0.25], ["Al", "4b", 0.5, 0, 0.25], ["Bi", "8j", 0.2257, 0.4151, 0]], "relaxed_in": "r²SCAN+rVV10", "starting_structure": "a guess, made by putting other elements into another crystal's structure, with its cell estimated from like compounds, by learned potentials and a fit to DFT's volumes"}, "values": {"sites": {"Fr": {"Vzz_1e21_V_per_m2": -4.64, "asymmetry": 0.55}, "Li": {"Vzz_1e21_V_per_m2": 0.084, "asymmetry": 0.42, "isotope": "7Li", "quadrupole_coupling_size_MHz": 0.081, "highest_NQR_line_MHz": 0.042}, "Al": {"Vzz_1e21_V_per_m2": 0.33, "asymmetry": 0.25, "isotope": "27Al", "quadrupole_coupling_size_MHz": 1.17, "highest_NQR_line_MHz": 0.347}, "Bi": {"Vzz_1e21_V_per_m2": -31.0, "asymmetry": 0.12, "Vzz_axis": "at 88° to its shortest bond (to Al)", "isotope": "209Bi", "quadrupole_coupling_size_MHz": 317, "highest_NQR_line_MHz": 52.7}}}, "ground_state": {"method": "r²SCAN+rVV10", "program": "dft", "energy_above_hull_meV_per_atom": 0, "magnetic_order": "none"}, "notes_on_the_results": {"notes": ["Among the atoms of Bi, Vzz lies along 2 different directions.", "By Löwdin's projections, Bi's p orbital along the axis of Vzz holds 1.61 electrons, and the two across it 1.31 each on average. These counts move charge from anions to cations, so they compare only between sites with like neighbours, and to about 0.03 electron. In our tests such counts followed large changes of a gradient, but not always those of about 10%."]}, "run_times": {"this_property": ["r²SCAN+rVV10 single point with electric field gradients (12 atoms, 120 k-points, 800 eV cutoff): 55 s on 16 vCPUs (Intel Xeon).", "r²SCAN+rVV10 single point (12 atoms, 120 k-points): 30 s on 16 vCPUs (Intel Xeon).", "Together these used 23 vCPU-minutes."]}}